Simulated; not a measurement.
{"formula": "Zn2V2O7", "space_group": "P-1", "property": "surface energy and band edges", "of": {"face": "(0 1 -1)", "termination": "O, with 2 O at 0.35 Å beneath it as cut"}, "method": {"name": "r²SCAN on a slab, with HSE06 for the band edges that are marked so", "program": "dft", "known_error": "In our tests on ten faces, ionisation energies were on average 0.4 eV off in HSE06 and 0.8 in r²SCAN, and up to 1.1 and 1.7 too low (MgO), and seven faces' affinities 0.3 and 0.4 eV off on average, and up to 0.9 and 1.2; the surface energy is untested."}, "notes": ["The cut breaks 11.4 Zn–O (2.02 to 2.07 Å) and 3.8 V–O (2.25 Å) bonds per nm², for the two new faces together.", "The slab is bare and stoichiometric. A learned potential (PET-OMat) chose its cut and starting positions, from which r²SCAN relaxed it, with its middle held. A reconstruction may have been missed.", "The remaining notes are on the crystal's structure and ground state.", "In our tests on thirteen oxides of pentavalent V, the gap in r²SCAN was from 13% narrower than the measured one to 30% wider, and more often wider."], "values": {"surface_energy_J_per_m2": 0.5, "ionisation_energy_eV": 7.41, "electron_affinity_eV": 4.98, "ionisation_energy_hse06_eV": 8.2, "electron_affinity_hse06_eV": 4.53, "gap_at_face_eV": 2.43, "tensile_surface_stress_averaged_over_directions_N_per_m": 2.2, "outer_atoms_move_out_from_slab_middle_A": {"O": -0.22}}, "structure": {"cell": {"a": 5.09, "b": 5.434, "c": 10.569, "alpha": 102.1, "beta": 100.43, "gamma": 102.3}, "sites": [["Zn", "2i", 0.0377, 0.2878, 0.0758], ["Zn", "2i", 0.3825, 0.2363, 0.392], ["V", "2i", 0.012, 0.3942, 0.631], ["V", "2i", 0.4277, 0.1791, 0.8567], ["O", "2i", 0.1232, 0.3843, 0.2728], ["O", "2i", 0.206, 0.8994, 0.4276], ["O", "2i", 0.2167, 0.0703, 0.9535], ["O", "2i", 0.2451, 0.4819, 0.5284], ["O", "2i", 0.2629, 0.6189, 0.0471], ["O", "2i", 0.2593, 0.354, 0.7599], ["O", "2i", 0.4796, 0.9266, 0.7567]], "relaxed_in": "r²SCAN", "starting_structure": "a guess, made by putting other elements into another crystal's structure, and relaxing or resizing it with learned potentials", "slab": {"atoms": 88, "thickness_A": 20.5, "surface_cell": {"a": 5.09, "b": 10.57, "gamma": 101.0}}}, "ground_state": {"method": "r²SCAN", "program": "dft", "energy_above_hull_meV_per_atom": 13, "magnetic_order": "none"}, "notes_on_the_results": {"notes": ["The remaining notes are on the crystal's structure and ground state.", "The crystal lies 13 meV per atom above another structure of this formula, one from the Materials Project in space group C2/c."]}, "run_times": {"this_property": ["The learned potential PET-OMat, first guess at the structure, which DFT may not use (22 atoms): 11 s on 4 vCPUs (AMD EPYC).", "The learned potential PET-OMat, screening and relaxations of candidate slabs, 4 runs: from 2.8 min (at most 128 atoms, 1 face) to 16 min (at most 128 atoms, 18 faces) on 16 vCPUs (AMD EPYC), summing to 28 min.", "r²SCAN relaxation in a fixed cell, 7 runs (cell with vacuum): from 23 s (44 atoms, 12 k-points, 7 steps) to 90 s (88 atoms, 6 k-points, 11 steps) on 16 vCPUs (AMD EPYC), summing to 5.1 min.", "r²SCAN single point, 11 runs: from 7 s (22 atoms, 64 k-points) to 51 s (88 atoms, 8 k-points, cell with vacuum) on 16 vCPUs, summing to 4.2 min.", "r²SCAN single point, 2 runs (22 atoms): 11 s (48 k-points) and 12 s (40 k-points) on 4 vCPUs (AMD EPYC).", "r²SCAN single point with band energies, 4 runs: from 8 s (22 atoms, 50 k-points, bands at 1 k-point) to 81 s (88 atoms, 8 k-points, bands at 22 k-points, cell with vacuum) on 16 vCPUs, summing to 3.4 min.", "r²SCAN single point with band energies (22 atoms, 32 k-points, bands at 1 k-point): 9 s on 4 vCPUs (AMD EPYC).", "HSE06 single point with band energies (22 atoms, 50 k-points, bands at 7 k-points): 31 s on 16 vCPUs (AMD EPYC).", "HSE06 single point, 3 runs (cell with vacuum): from 58 s (44 atoms, 9 k-points) to 1.7 min (66 atoms, 6 k-points) on 16 vCPUs (AMD EPYC), summing to 3.8 min.", "Together these used 12 vCPU-hours.", "These runs were for 4 cuts of its faces together."]}}